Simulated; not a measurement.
{"formula": "Fr2KEuF6", "space_group": "Fm-3m", "property": "magnetic ground state among collinear orders", "method": {"name": "r²SCAN", "program": "dft", "known_error": "On compounds whose moments are Eu's in our tests, it told rightly whether a magnet has a net moment or is an antiferromagnet in 40 of 65, gave a net moment to 25 of the 51 antiferromagnets, and gave moments to all 6 that have no magnetic order."}, "notes": ["The moments are spins alone, and a site's is that within a sphere whose radius is about 0.4 of its atom's shortest bond.", "The values with spin–orbit coupling rest on a further run, with no atom moved and the spins started along c. All the others leave it out.", "Nearly all the compounds of Fr from which the hull is built are copies of like elements' compounds, so a missing competing phase is likelier than usual.", "r²SCAN puts Eu's filled 4f levels too high, which narrows the gap of a compound of divalent Eu or closes it, and its volume can be 5% too small. It also binds trivalent Eu too weakly, by about 0.6 eV for each Eu atom beyond its usual error, in our test against measurement.", "Beside the open 4f shell of trivalent Ce, Eu or Yb, the gap in r²SCAN usually opens at the 4f levels, and was 4 to 8 times too narrow in our tests on five oxides.", "With spin–orbit coupling a gap in r²SCAN is usually too narrow, so it needn't be nearer the real one than the gap without."], "caution": "Some of these results are doubtful; see the notes after them.", "structure": {"cell": {"a": 9.594}, "sites": [["Fr", "8c", 0.25, 0.25, 0.25], ["K", "4a", 0, 0, 0], ["Eu", "4b", 0.5, 0.5, 0.5], ["F", "24e", 0.2681, 0, 0]], "relaxed_in": "r²SCAN", "starting_structure": "a guess, made by putting other elements into another crystal's structure, with its cell estimated from like compounds, by learned potentials and a fit to DFT's volumes"}, "values": {"magnetic_order": "ferromagnetic", "kind_of_order_is_decided_in_this_method": false, "net_moment_μB_per_formula_unit": 6.0, "magnetisation_T": 0.32, "site_moments_μB": {"Eu": 5.87}, "with_spin_orbit": {"sizes_of_spin_moments_μB": {"Eu": 5.84}, "net_spin_moment_μB_per_formula_unit": 5.97}, "without_it_on_the_same_k_points": {"sizes_of_spin_moments_μB": {"Eu": 5.87}, "net_spin_moment_μB_per_formula_unit": 6.0}, "list_of_orders_from_another_structure_or_filling": [{"order": "spins opposed in 2/3 of the Eu–Eu pairs at 6.77 Å", "energy_meV_per_magnetic_atom": -0.1}, {"order": "parallel spins", "energy_meV_per_magnetic_atom": 0}, {"order": "spins opposed in 1/3 of the Eu–Eu pairs at 6.77 Å", "energy_meV_per_magnetic_atom": 0.1}, {"order": "spins opposed in all of the Eu–Eu pairs at 6.77 Å", "energy_meV_per_magnetic_atom": 0.1}]}, "ground_state": {"method": "r²SCAN", "program": "dft", "energy_above_hull_meV_per_atom": 0}, "notes_on_the_results": {"notes": ["By their coarse meshes of k-points, the list's energies can be several meV off.", "The runs in the list of orders had another structure, spin state or filling of the orbitals than the ground state, so their energies don't measure the coupling of its spins.", "The lowest orders that were compared lie within 1 meV per magnetic atom of each other, so in this method the crystal would order only below about 10 K, if at all, unless other pairs of spins couple more strongly.", "Its Eu has a moment of about 6 μB, which marks it as trivalent, or nearly so. The real trivalent ion has no moment in its ground state, since its orbital moment, which is left out here, cancels its spin. r²SCAN also puts its one empty majority-spin 4f level at or just above the Fermi level, which closes any real gap or makes it far too narrow.", "The magnetic order is undecided, since the lowest states are too close to rank with confidence. One of them has opposed spins and no net moment, and the values are for another.", "This is the lowest state found from 11 collinear starts. The list's distances and energies, per Eu, are from rougher runs with fewer k-points, on one structure close to the final one. With the two compared states relaxed and with the full k-points, the best other state lies within 0.1 meV per Eu of it.", "Parallel spins gain 409 meV per Eu on leaving the crystal's symmetry, under which the electrons share a degenerate level's orbitals equally. That comes from filling some of those orbitals rather than others, together with the distortion, and mostly from the filling if the atoms hardly move.", "Spin–orbit coupling, which the search of orders leaves out, splits an f shell's levels by itself, so the real crystal may gain nothing by distorting.", "A distortion to a lower symmetry strains the crystal by up to 0.4% and shifts atoms by up to 0.03 Å, which is averaged out in the structure that is given."]}}